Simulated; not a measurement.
{"formula": "BaMn2V2O8", "space_group": "R-3", "property": "electronic permittivity and Born charges", "method": {"name": "HSE06 perturbation theory, with the ions held, on the structure from r²SCAN+U (U = 1.7 eV on Mn and 1 eV on V), in its magnetic order", "program": "dft", "known_error": "In our tests of HSE06 on 15 magnetic insulators, beside four in which it gave no value or didn't finish, the electronic permittivity was typically 6% from the measured one, and no crystal's mean error was much over 10%, except in two compounds of Eu, whose values were 20 and 51% too high."}, "notes": ["The indices and the reflectance, at normal incidence, hold well below the gap and above the vibrations, and the polarisability is by Clausius and Mossotti's relation. A single permittivity is a mean over directions, and the single index and the reflectance follow from the mean electronic permittivity. The principal indices are listed lowest first, and the birefringence is their spread.", "Tensors have x along a and y in the plane of a and b, and a Born tensor is that of the atom at its site's listed position, with a row for each direction of the field. An element's sites are numbered in the structure's order.", "The structure's stability wasn't tested in HSE06.", "The remaining notes are on the crystal's structure and ground state.", "In our tests on oxides of divalent Mn or Ni, the gap in r²SCAN with a U was mostly too narrow, by up to 1.8 eV.", "r²SCAN+U can choose the wrong magnetic order, or give one to a crystal that really has none."], "caution": "The crystal's structure or ground state is in some doubt; see the notes after the results.", "values": {"electronic_permittivity": 4.09, "refractive_index": 2.02, "principal_refractive_indices": [1.973, 2.046, 2.046], "birefringence": 0.073, "reflectance_below_the_gap": 0.114, "electronic_polarisability_Å3_per_formula_unit": 21.0, "electronic_permittivity_tensor": [[4.19, 0, 0], [0, 4.19, 0], [0, 0, 3.89]], "born_charges_e": [{"site": "Ba", "mean": 2.8, "tensor": [[2.77, 0.1, 0], [-0.1, 2.77, 0], [0, 0, 2.86]]}, {"site": "Mn", "mean": 2.6, "tensor": [[2.72, -0.04, 0], [0.04, 2.72, 0], [0, 0, 2.36]]}, {"site": "V", "mean": 3.79, "tensor": [[3.82, 0, 0], [0, 3.82, 0], [0, 0, 3.73]]}, {"site": "O1", "mean": -1.71, "tensor": [[-1.0, 0.01, 0], [-0.01, -1.0, 0], [0, 0, -3.12]]}, {"site": "O2", "mean": -2.03, "tensor": [[-3.35, -0.16, -0.95], [-0.14, -1.26, 0.04], [-0.7, 0.08, -1.47]]}]}, "structure": {"cell": {"a": 5.184, "c": 22.312}, "sites": [["Ba", "3a", 0, 0, 0], ["Mn", "6c", 0, 0, 0.1739], ["V", "6c", 0, 0, 0.4211], ["O", "6c", 0, 0, 0.3468], ["O", "18f", -0.003, 0.3548, 0.7781]], "relaxed_in": "r²SCAN+U (U = 1.7 eV on Mn and 1 eV on V)", "starting_structure": "a calculated one from the Open Quantum Materials Database"}, "ground_state": {"method": "r²SCAN+U", "program": "dft", "energy_above_hull_meV_per_atom": 12, "magnetic_order": "antiferromagnetic"}, "notes_on_the_results": {"notes": ["The remaining notes are on the crystal's structure and ground state.", "The crystal lies 12 meV per atom above another structure of this formula, a measured one (COD 2002586) in space group I4_1/acd."]}, "run_times": {"this_property": ["HSE06 single point (13 atoms, 32 k-points, spin-polarised): 22 s on 16 vCPUs (AMD EPYC).", "HSE06 DFPT permittivity and Born charges with their ground state (13 atoms, 32 k-points, further k-points of its own for the field's response, spin-polarised): 6.9 min on 16 vCPUs (Intel Xeon).", "Together these used 1.9 vCPU-hours."]}}